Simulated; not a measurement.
{"material": "amorphous SiO₂/largely crystalline HfO₂ with an oxide layer of 50% B and 50% Mg", "family": "dipole layers between amorphous silica and largely crystalline hafnia", "design": {"dopant": "Mg", "codopant": "B", "share": 50}, "added_cations_1e14_per_cm2": {"B": 3.63, "Mg": 3.63}, "method": "Learned potentials made this structure. NEP89 quenched the two films, and PET-MAD relaxed them, and then, with every mass set to 25 u, melted the middle of the stack at 5000 K, held it at 3200 K for 4.5 ps, cooled it to 1400 K in 9 ps and then to 100 K, and relaxed it. r²SCAN at 500 eV (PAW, Γ point, dipole correction) then relaxed it for up to 12 steps, towards 0.12 eV/Å. Atoms tagged 0 stayed where the potentials put them, and those tagged 2 moved as one body. The undoped stacks' and crystalline oxides' values were calculated beforehand in the DFT code, with the same PAW files. A threshold shift is the vacuum step of a blank, which is the same stack with a layer of HfO₂, less this stack's.", "check_against_measurements": "This method missed its check: for six elements, differences between mean shifts were 0.32 V off, where 0.25 was allowed and predicting no change gives 0.44. That supports a large change's direction, and not its size. The other quantities are unchecked.", "limits": "There is no silicon channel, gate metal or fixed charge, and the layer was put at the interface by hand. The potentials have no explicit long-range electrostatics. PET-MAD's energies favour large dipoles more than r²SCAN's do, so it probably exaggerates differences between layers. The slab's free faces can set its gap. The melt's height is fixed by an assumed volume for each oxide, which the added thickness mostly repeats.", "note": "This is one small glass. Its step scatters from glass to glass by 0.6 to 1.2 V, depending on the layer, so only the mean of many is a prediction. A state's shares are as the DFT code divides it among the atoms, and another division would give other shares.", "zero_of_the_shifts": "The blank only adds HfO₂ to HfO₂, which should shift nothing, yet its vacuum step lies 0.26 ± 0.05 V from that of the stack with no layer, for an unknown cause. So the zero of these shifts is unsure by about that much, and those from the blank were mostly more negative than the measured ones. This layer's mean shift is negative from the blank and positive from the stack with no layer, so the calculation doesn't show which way it moves a threshold.", "threshold_shift_of_all_cells_V": {"mean": -0.23, "standard_error": 0.079, "cells": 127, "mean_from_the_stack_with_no_layer": 0.039}, "r2SCAN": {"vacuum_step_hafnia_less_silica_eV": -1.549, "slab_gap_eV": 3.941, "highest_filled_state_shares": {"O": 0.94, "Si": 0.03, "Hf": 0.0, "Mg": 0.01, "B": 0.01}, "lowest_empty_state_shares": {"O": 0.39, "Si": 0.0, "Hf": 0.61, "Mg": 0.0, "B": 0.0}, "threshold_shift_V": -0.022, "largest_force_left_eV_per_angstrom": 0.777, "dopants": {"B": {"effective_coordination_number": 3.18, "oxygen_bond_angstrom": 1.386, "share_of_its_oxygens_on_Si": 0.42, "share_of_its_oxygens_on_Hf": 0.58}, "Mg": {"effective_coordination_number": 4.07, "oxygen_bond_angstrom": 2.033, "share_of_its_oxygens_on_Si": 0.29, "share_of_its_oxygens_on_Hf": 0.64}}, "Si_O_Si_bridges": 42, "oxygens_on_one_Si": 12, "O_O_bonds": 0}, "structure_from_the_learned_potentials": {"cell_angstrom": [10.5, 10.5, 28.0], "elements": "O Si Si O O Si Si O O Si O O O O O O Si Si O O O O O Si O O O O O Si O O Si Si Si O O O O O Si O Si O O Si O Si O O O O O O Si Si Si O Si O Si O O O O O Si Si Si O O O O O O O Hf O O Hf Hf O Hf O Hf O O Hf O O O Hf O O Hf O Hf O O Hf O O O O Hf O O O Hf Hf O O O Hf O Hf O Hf O O O Hf O Hf O Hf O O O Hf O O Hf O O Hf O Hf O O O Hf O O Mg O O B O O B O Mg B Mg O O B O O Mg O", "tags": "011101101001001000001100111100000101100011010011010001100011010011011000122121121211212112122221111211222212211222212111211221121211122122112122111111111111111111", "positions_angstrom": [[3.617, 1.126, 7.292], [1.389, 1.785, 10.561], [6.689, 1.603, 10.931], [8.063, 1.077, 10.233], [2.63, 7.328, 5.465], [6.967, 6.205, 11.877], [0.105, 3.993, 11.715], [6.095, 4.151, 5.702], [6.704, 4.701, 12.439], [1.507, 3.139, 6.088], [9.418, 0.23, 5.919], [2.029, 8.238, 9.945], [2.141, 4.634, 5.849], [0.182, 6.115, 5.911], [6.119, 2.84, 10.067], [10.441, 2.784, 5.756], [6.279, 2.517, 5.892], [1.749, 6.162, 6.241], [7.219, 9.412, 6.771], [8.988, 1.961, 7.842], [3.339, 10.446, 12.349], [1.352, 9.054, 12.316], [2.459, 2.173, 5.191], [8.832, 9.543, 6.872], [6.694, 2.065, 12.551], [4.494, 8.652, 10.934], [8.053, 6.396, 10.715], [5.524, 9.628, 13.39], [9.32, 8.074, 6.476], [2.61, 7.685, 8.561], [4.846, 8.746, 6.232], [6.202, 2.205, 7.491], [6.778, 5.261, 6.693], [7.642, 4.24, 15.899], [9.443, 6.507, 6.847], [0.13, 1.284, 9.711], [5.664, 0.374, 11.03], [1.699, 2.822, 7.683], [9.465, 6.393, 8.479], [7.808, 2.2, 5.441], [1.394, 7.736, 11.352], [5.651, 6.498, 10.96], [3.26, 8.761, 6.008], [10.437, 7.233, 10.903], [5.09, 1.649, 5.176], [9.194, 1.832, 6.217], [2.756, 1.532, 9.73], [4.799, 9.856, 11.959], [9.324, 9.931, 8.37], [7.514, 3.346, 14.583], [3.969, 6.852, 8.874], [2.619, 8.9, 7.486], [6.53, 4.688, 8.192], [4.271, 5.552, 16.396], [6.366, 3.472, 13.407], [3.077, 2.262, 8.319], [6.088, 8.315, 7.138], [6.265, 6.781, 6.648], [9.502, 6.192, 10.082], [1.444, 3.313, 11.027], [3.602, 1.123, 5.661], [0.611, 5.08, 12.806], [8.343, 5.433, 6.348], [1.749, 6.509, 7.849], [7.425, 7.096, 13.17], [2.988, 8.245, 15.726], [5.746, 3.326, 8.569], [9.213, 0.925, 9.07], [5.077, 7.558, 9.891], [5.972, 8.356, 8.771], [3.092, 10.142, 5.158], [4.138, 3.494, 8.419], [9.375, 9.599, 18.839], [0.317, 7.893, 20.818], [0.366, 9.644, 22.773], [6.746, 9.435, 19.159], [1.732, 9.642, 21.298], [1.955, 2.406, 15.013], [8.732, 7.616, 17.167], [6.98, 2.636, 21.317], [5.841, 6.368, 17.319], [5.569, 0.891, 20.828], [3.356, 3.896, 15.428], [3.995, 2.588, 16.993], [9.572, 4.387, 22.409], [2.606, 5.184, 14.072], [8.424, 9.64, 22.838], [8.118, 4.272, 18.627], [1.367, 0.208, 14.401], [8.092, 4.386, 21.03], [2.037, 0.504, 16.58], [6.98, 6.137, 21.316], [3.167, 9.641, 22.833], [8.426, 6.14, 22.838], [1.731, 2.642, 21.296], [2.029, 9.785, 19.2], [10.188, 7.643, 18.718], [9.658, 5.668, 18.848], [4.587, 0.319, 18.333], [6.984, 9.638, 21.312], [9.001, 4.229, 16.729], [7.901, 9.426, 15.164], [5.61, 2.636, 22.789], [5.565, 4.385, 20.83], [1.73, 6.143, 21.298], [2.846, 7.893, 21.014], [0.956, 7.878, 17.228], [8.095, 7.888, 21.025], [9.57, 7.889, 22.408], [0.819, 4.356, 18.576], [1.887, 2.678, 19.14], [5.566, 7.882, 20.83], [8.425, 2.636, 22.842], [9.572, 0.889, 22.407], [5.611, 6.134, 22.789], [7.712, 9.333, 17.452], [0.315, 4.391, 20.817], [8.952, 1.129, 19.081], [6.151, 8.177, 16.505], [6.907, 5.888, 18.974], [0.368, 2.642, 22.774], [8.299, 7.437, 14.939], [9.786, 2.895, 18.792], [4.313, 4.39, 22.41], [5.61, 9.638, 22.779], [1.048, 8.934, 15.469], [1.645, 6.213, 19.105], [2.849, 0.89, 21.012], [5.729, 0.574, 15.739], [4.314, 7.889, 22.41], [6.576, 3.806, 17.093], [4.294, 7.309, 18.278], [5.723, 1.69, 17.334], [2.845, 4.394, 21.014], [0.366, 6.14, 22.775], [2.705, 0.934, 18.423], [0.32, 0.896, 20.816], [4.315, 0.889, 22.409], [10.21, 7.728, 14.613], [7.855, 0.88, 17.422], [8.097, 0.888, 21.022], [2.707, 6.721, 17.236], [3.168, 2.641, 22.825], [3.168, 6.143, 22.83], [6.863, 0.5, 14.07], [7.203, 5.802, 15.652], [9.934, 10.079, 16.121], [1.845, 1.108, 15.355], [2.255, 6.652, 12.196], [4.949, 3.472, 14.169], [9.021, 10.319, 15.156], [8.922, 0.752, 14.211], [0.042, 1.557, 13.464], [2.009, 10.259, 12.26], [4.821, 9.248, 15.312], [9.737, 2.885, 12.41], [1.858, 4.807, 16.915], [1.85, 5.625, 13.053], [1.257, 0.88, 11.925], [7.252, 2.484, 19.241], [4.799, 8.961, 19.211], [9.918, 4.682, 10.414]]}, "structure_after_r2SCAN": {"cell_angstrom": [10.5, 10.5, 28.0], "elements": "O Si Si O O Si Si O O Si O O O O O O Si Si O O O O O Si O O O O O Si O O Si Si Si O O O O O Si O Si O O Si O Si O O O O O O Si Si Si O Si O Si O O O O O Si Si Si O O O O O O O Hf O O Hf Hf O Hf O Hf O O Hf O O O Hf O O Hf O Hf O O Hf O O O O Hf O O O Hf Hf O O O Hf O Hf O Hf O O O Hf O Hf O Hf O O O Hf O O Hf O O Hf O Hf O O O Hf O O Mg O O B O O B O Mg B Mg O O B O O Mg O", "tags": "011101101001001000001100111100000101100011010011010001100011010011011000122121121211212112122221111211222212211222212111211221121211122122112122111111111111111111", "positions_angstrom": [[3.617, 1.126, 7.292], [1.46, 1.58, 10.582], [6.673, 1.453, 10.76], [8.094, 0.996, 10.165], [2.63, 7.328, 5.465], [7.04, 5.922, 11.686], [0.274, 3.95, 11.556], [6.095, 4.151, 5.702], [6.59, 4.521, 12.355], [1.507, 3.139, 6.088], [9.418, 0.23, 5.919], [2.011, 8.263, 9.938], [2.141, 4.634, 5.849], [0.182, 6.115, 5.911], [6.124, 2.782, 10.037], [10.441, 2.784, 5.756], [6.279, 2.517, 5.892], [1.749, 6.162, 6.241], [7.219, 9.412, 6.771], [8.988, 1.961, 7.842], [3.396, 10.445, 12.123], [1.52, 8.814, 12.517], [2.459, 2.173, 5.191], [8.832, 9.543, 6.872], [6.712, 1.822, 12.373], [4.548, 8.427, 10.992], [8.3, 5.701, 10.732], [5.623, 9.622, 13.187], [9.32, 8.074, 6.476], [2.61, 7.685, 8.561], [4.846, 8.746, 6.232], [6.202, 2.205, 7.491], [6.778, 5.261, 6.693], [7.788, 4.023, 15.565], [9.443, 6.507, 6.847], [0.173, 1.307, 9.676], [5.647, 0.223, 10.734], [1.699, 2.822, 7.683], [9.465, 6.393, 8.479], [7.808, 2.2, 5.441], [1.408, 7.678, 11.319], [5.862, 6.307, 10.654], [3.26, 8.761, 6.008], [10.385, 7.288, 10.911], [5.09, 1.649, 5.176], [9.194, 1.832, 6.217], [2.793, 1.441, 9.685], [4.823, 9.797, 11.794], [9.324, 9.931, 8.37], [7.519, 3.02, 14.358], [3.969, 6.852, 8.874], [2.619, 8.9, 7.486], [6.53, 4.688, 8.192], [4.403, 5.287, 16.028], [6.361, 3.207, 13.202], [3.077, 2.262, 8.319], [6.088, 8.315, 7.138], [6.265, 6.781, 6.648], [9.697, 6.084, 10.031], [1.618, 3.04, 11.248], [3.602, 1.123, 5.661], [0.707, 4.95, 12.763], [8.343, 5.433, 6.348], [1.749, 6.509, 7.849], [7.425, 6.971, 12.85], [3.168, 7.96, 15.26], [5.746, 3.326, 8.569], [9.262, 0.917, 9.045], [5.129, 7.47, 9.841], [5.972, 8.356, 8.771], [3.092, 10.142, 5.158], [4.138, 3.494, 8.419], [9.493, 9.469, 18.335], [0.409, 7.755, 20.355], [0.458, 9.507, 22.31], [6.837, 9.365, 18.668], [1.824, 9.505, 20.835], [1.912, 2.212, 14.553], [8.85, 7.528, 16.743], [7.072, 2.498, 20.854], [5.991, 6.12, 16.875], [5.661, 0.753, 20.365], [3.42, 3.664, 15.129], [4.176, 2.393, 16.67], [9.664, 4.249, 21.946], [2.829, 5.033, 13.78], [8.516, 9.502, 22.375], [8.243, 4.146, 18.26], [1.857, -0.09, 14.001], [8.184, 4.248, 20.567], [2.233, 0.445, 16.193], [7.072, 5.999, 20.853], [3.259, 9.503, 22.37], [8.518, 6.002, 22.375], [1.823, 2.504, 20.832], [1.979, 9.607, 18.74], [10.344, 7.553, 18.182], [9.772, 5.569, 18.381], [4.62, 0.142, 18.042], [7.076, 9.5, 20.849], [9.165, 3.985, 16.357], [8.161, 9.307, 14.713], [5.702, 2.498, 22.326], [5.657, 4.248, 20.367], [1.822, 6.005, 20.835], [2.938, 7.755, 20.551], [1.088, 7.593, 16.649], [8.187, 7.75, 20.562], [9.662, 7.751, 21.945], [0.888, 4.221, 18.13], [1.966, 2.543, 18.695], [5.658, 7.744, 20.366], [8.517, 2.498, 22.379], [9.664, 0.752, 21.944], [5.703, 5.997, 22.326], [7.779, 9.252, 16.949], [0.407, 4.254, 20.354], [9.109, 0.965, 18.653], [6.384, 7.892, 15.955], [7.039, 5.781, 18.577], [0.46, 2.504, 22.311], [8.364, 7.258, 14.575], [9.87, 2.774, 18.468], [4.406, 4.252, 21.947], [5.702, 9.501, 22.316], [1.211, 8.5, 14.78], [1.79, 6.051, 18.644], [2.941, 0.753, 20.549], [6.004, 0.166, 15.694], [4.406, 7.751, 21.947], [6.696, 3.756, 16.79], [4.47, 7.166, 17.773], [5.856, 1.486, 17.154], [2.937, 4.257, 20.551], [0.458, 6.002, 22.312], [2.76, 0.764, 18.059], [0.412, 0.758, 20.353], [4.407, 0.751, 21.946], [10.259, 7.297, 14.17], [8.142, 0.78, 16.945], [8.189, 0.751, 20.559], [2.858, 6.511, 16.792], [3.26, 2.504, 22.362], [3.26, 6.005, 22.367], [7.037, 0.364, 13.896], [7.381, 5.564, 15.233], [10.332, 9.809, 15.476], [2.048, 0.925, 14.951], [2.298, 6.47, 11.932], [4.95, 3.094, 13.935], [9.304, 10.163, 14.68], [9.129, 0.723, 13.896], [0.103, 1.802, 13.266], [2.062, 10.231, 12.534], [4.957, 8.98, 14.963], [9.646, 2.999, 12.118], [1.969, 4.59, 16.485], [1.979, 5.471, 12.841], [1.158, 0.617, 11.873], [7.314, 2.296, 18.777], [4.929, 8.771, 18.763], [10.611, 4.748, 10.134]]}, "run_times": ["melt and quench of 2 cells with the learned potential PET-MAD, 64 runs (162 atoms): 2,674 to 4,575 s each on 4 vCPUs (AMD EPYC, Intel Xeon).", "r²SCAN relaxation, 128 runs (162 atoms): 99 to 1,332 s each on 16 vCPUs (AMD EPYC, Intel Xeon).", "HSE06 single point, 4 runs (162 atoms): 365 to 832 s each on 16 vCPUs (AMD EPYC, Intel Xeon)."]}